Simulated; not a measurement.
{"formula": "TbHo3S6", "space_group": "P2_1/m", "property": "point defect", "of": {"defect": "Mg on Tb's site"}, "method": {"name": "DD-RSH-CAM supercell at one k-point, with the atoms held where r²SCAN left them after a search in PBEsol, and corrected for its size", "program": "VASP 6.6.1, with our DFT code for the band gap and the permittivities, and pydefect 0.10.1 for the correction", "known_error": "Four deep acceptors' levels were 0.4 to 1.2 eV deeper than measured."}, "notes": ["Charges from +1 to −1 were calculated, in a supercell of 60 atoms whose images lie 11.0 Å apart. There, at one mean-value k-point, away from Γ, VASP relaxed ten defect structures with PBEsol, and then, with r²SCAN, the best at each charge that the defect held. A relaxation stops, often at its first step in the second functional, once it is predicted to gain under 4 meV more in the first or 8 meV in the second, and that gain is counted. One that runs out of steps may have up to 50 meV left. The size correction (after Kumagai and Oba) uses a static permittivity of 14.6 to 17.7 by axis.", "This Mg has no valence electron left to give once the defect's charge is −1, so at +1 the further holes are on the host's atoms. Only the nearest neighbours are listed, so longer bonds may be left out.", "The remaining notes are on the crystal's structure and ground state.", "Tb and Ho are calculated as trivalent, with their 4f electrons held in the core, so those moments and levels are left out. Their PAW files are pslibrary's, regenerated with an added f projector that was set by agreement with VASP.", "The gap in r²SCAN is typically 20 to 30% too narrow, by our tests."], "values": {"host_band_gap_eV": 2.19, "stable_charges": [1, -1], "transition_levels": [{"charges": "+1/-1", "above_valence_band_eV": 0.68, "below_conduction_band_eV": 1.52}]}, "structure": {"cell": {"a": 10.966, "b": 3.925, "c": 11.233, "beta": 108.77}, "sites": [["Tb", "2e", 0.0452, 0.25, 0.1913], ["Ho", "2e", 0.1611, 0.25, 0.5843], ["Ho", "2e", 0.4343, 0.25, 0.3317], ["Ho", "2e", 0.682, 0.25, 0.0032], ["S", "2e", 0.1122, 0.25, 0.9626], ["S", "2e", 0.3973, 0.25, 0.5623], ["S", "2e", 0.4774, 0.25, 0.1127], ["S", "2e", 0.7433, 0.25, 0.7757], ["S", "2e", 0.8077, 0.25, 0.2509], ["S", "2e", 0.9184, 0.25, 0.5975]], "relaxed_in": "r²SCAN", "starting_structure": "a calculated one from the Alexandria database"}, "ground_state": {"method": "r²SCAN", "program": "our DFT code", "energy_above_hull_meV_per_atom": 3, "magnetic_order_without_4f_moments": "none"}, "notes_on_the_results": {"notes": ["VASP then ran DD-RSH-CAM on three of the defect's structures and on the perfect cell, with the atoms held. Those are the states that were stable in r²SCAN or might become so, and the hybrid hasn't tested any other charge. The valence-band top is the perfect cell's highest level, moved by r²SCAN's step from its k-point to the true top, and the gap of 2.2 eV is DD-RSH-CAM's by our DFT code. The 4f electrons of Tb and Ho are held in the core, so any band edge, level or trapping that they would bring is left out. DD-RSH-CAM's share of exact exchange falls from 100% at short range to 16% at long range, which is the inverse of the crystal's electronic permittivity, and is half way between at 0.4 Å.", "As the Fermi level rises through the gap, the defect's charge goes from +1 to −1. (+1/−1) lies 0.68 eV above the valence-band top and 1.52 eV below the conduction-band bottom. It takes more than one electron at once (negative U), and there the charge 0 lies 0.33 eV higher.", "Counting from the valence-band top, the study from r²SCAN's energies, in HSE06's gap of 1.9 eV, has (+1/−1) at 0.38 eV. That puts (+1/−1) 1.52 eV below HSE06's conduction-band bottom.", "At a charge of −1, it has 4 S at 2.53 to 2.83 Å, where Tb had 8 S at 2.81 to 3.00 Å (of which 4 S are now 3.22 to 3.49 Å away), and lies 0.5 Å off the site. At a charge of +1, it has 6 S at 2.45 to 3.08 Å, where Tb had 8 S at 2.81 to 3.00 Å (of which 2 S are now 3.53 to 3.92 Å away), and lies 0.7 Å off the site, and one S atom has moved 1.0 Å towards the defect's site, and two S have formed a bond of 2.11 Å."]}, "run_times": {"this_property": ["Our DFT code, r²SCAN DFPT permittivity and Born charges with their ground state (20 atoms, 48 k-points, 336-point k-mesh for the field's response in a reduced basis): 8.6 min on 16 vCPUs (Intel Xeon).", "Our DFT code, RPA@r²SCAN dielectric matrix at one q-point with its ground state (20 atoms, 2 k-points, 1,909 empty bands, 150 eV screening cutoff): 1.8 min on 16 vCPUs (Intel Xeon).", "Our DFT code, DD-RSH-CAM single point (20 atoms, 48 k-points): 3.8 min on 32 vCPUs (Intel Xeon).", "Our DFT code, r²SCAN single point (20 atoms, 24 k-points): 16 s on 4 vCPUs (Intel Xeon).", "Our DFT code, HSE06 single point (20 atoms, 48 k-points): 2.0 min on 32 vCPUs (Intel Xeon).", "Our DFT code, r²SCAN single point with band energies (20 atoms, 48 k-points, bands at 4 k-points): 31 s on 4 vCPUs (Intel Xeon).", "Our DFT code, r²SCAN DFPT Γ-point phonons, permittivity and Born charges with their ground state (20 atoms, 48 k-points, 336-point k-mesh for the field's response in a reduced basis): 26 min on 16 vCPUs (Intel Xeon).", "pydefect, finite-size charge corrections, 20 runs: 2 to 3 s each on 4 vCPUs (AMD EPYC), summing to 45 s.", "Its runs, timed or not, include those on the perfect crystal, and the semilocal search for the defect's structures."]}}